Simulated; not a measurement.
{"formula": "NdVO4", "space_group": "I4_1/amd", "property": "band gap under pressure", "method": {"name": "r²SCAN, from cells of slightly less and more volume with the shape and atoms relaxed, at 0 K", "program": "our DFT code", "known_error": "In our tests of r²SCAN on nine mostly stiff crystals without moments, the gap's dE/d ln V was on average 1.0 eV from the measured one and its dE/dP 7 meV per GPa, though a soft crystal's error per GPa can be many times that; none of those tests used our PAW files with 4f in the core."}, "notes": ["With 4f held in the core, the band edges are those of the other electrons, and the real crystal may have a 4f level between them.", "The remaining notes are on the crystal's structure and ground state.", "Nd is calculated as trivalent, with its 4f electrons held in the core, so their moment and levels are left out. Its PAW file is pslibrary's, regenerated with an added f projector that was set by agreement with VASP.", "The gap in r²SCAN is usually too narrow, but the 4f levels that are left out, above all Pr's and Tb's, can really lie inside a wide gap, and make the real one narrower still."], "structure": {"origin_choice": 2, "cell": {"a": 7.362, "c": 6.437}, "sites": [["Nd", "4a", 0, 0.75, 0.125], ["V", "4b", 0, 0.25, 0.375], ["O", "16h", 0, 0.0707, 0.2062]], "relaxed_in": "r²SCAN", "starting_structure": "a measured one from the Crystallography Open Database"}, "values": {"gap_slope_with_pressure_meV_per_GPa": 8.6, "gap_slope_with_log_volume_eV": -1.08, "least_direct_gap_slope_with_log_volume_eV": -1.08, "hydrostatic_bulk_modulus_GPa": 125}, "measured": ["The measured slope of the gap with pressure is about 9 meV/GPa, of the absorption edge, by optical absorption, on a single crystal (Panchal et al., arXiv:1201.5248, 2012).", "Measured: pressure slope of the gap 11.2 meV/GPa (zircon, single crystal, 298 K, direct gap, up to 4.7 GPa, optical absorption)."], "ground_state": {"method": "r²SCAN", "program": "our DFT code", "energy_above_hull_meV_per_atom": 0, "band_gap_eV": 3.38, "magnetic_order_without_4f_moments": "none"}, "notes_on_the_results": {"notes": ["With 2% less and more volume (steps of 0.02 in ln V), and the shape and atoms relaxed, the pressure changes by +2.64 and −2.36 GPa, which is a bulk modulus of 125 GPa. Each 1% of volume changes a by 0.41% and c by 0.19%.", "The r²SCAN gap changes by +23 meV when squeezed and by −21 meV when stretched, so dE/d ln V is −1.08 eV and dE/dP is 8.6 meV per GPa.", "The gap stays direct, so the least direct gap has nearly the same slope.", "The remaining notes are on the crystal's structure and ground state.", "An estimate puts this formula's other structure higher. It rests on a stored DFT result in our DFT code's r²SCAN+rVV10, shifted by a fit to the scale of our DFT code's r²SCAN. Only the shift depends on a structure that a learned potential relaxed."]}, "run_times": {"this_property": ["Our DFT code, r²SCAN relaxation in a fixed cell, 5 runs (12 atoms, 6×6×6 k-mesh): from 8 s (3 steps) to 13 s (4 steps) on 16 vCPUs (AMD EPYC), summing to 49 s.", "Our DFT code, r²SCAN single point with band energies, 3 runs (12 atoms, bands at 38 k-points): from 8 s to 9 s (both of those: 45 k-points) on 4 vCPUs (AMD EPYC), summing to 26 s.", "Together these used 15 vCPU-minutes."]}}